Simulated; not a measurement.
{"formula": "GaAlN2", "space_group": "Pmc2_1", "property": "surface energy and band edges", "of": {"face": "(0 1 0)", "termination": "GaN, with AlN at 0.91 Å beneath it as cut"}, "method": {"name": "r²SCAN on a slab, with HSE06 for the band edges that are marked so", "program": "dft", "known_error": "In our tests on ten faces, ionisation energies were on average 0.4 eV off in HSE06 and 0.8 in r²SCAN, and up to 1.1 and 1.7 too low (MgO), and seven faces' affinities 0.3 and 0.4 eV off on average, and up to 0.9 and 1.2; the surface energy is untested."}, "notes": ["The band edges are the crystal's own, and leave out the face's states in the gap.", "The cut breaks 12.5 Ga–N (1.95 Å) bonds per nm², for the two new faces together.", "The slab is bare and stoichiometric. A learned potential (PET-OMat) chose its cut and starting positions, from which r²SCAN relaxed it, with its middle held. A reconstruction may have been missed.", "The remaining notes are on the crystal's structure and ground state.", "The gap in r²SCAN is typically 20 to 30% too narrow, by our tests."], "values": {"surface_energy_J_per_m2": 1.93, "ionisation_energy_eV": 6.22, "electron_affinity_eV": 2.66, "ionisation_energy_hse06_eV": 6.66, "electron_affinity_hse06_eV": 2.28, "gap_at_face_eV": 2.81, "filled_surface_states_above_valence_top_eV": 0.24, "empty_surface_states_below_conduction_bottom_eV": 0.52, "tensile_surface_stress_averaged_over_directions_N_per_m": -1.6, "outer_atoms_move_out_from_slab_middle_A": {"N": -0.04, "Ga": -0.27}}, "structure": {"cell": {"a": 3.145, "b": 5.438, "c": 5.093}, "sites": [["Ga", "2a", 0, 0.1683, 0], ["Al", "2b", 0.5, 0.3342, 0.4995], ["N", "2a", 0, 0.1734, 0.385], ["N", "2b", 0.5, 0.3404, 0.8712]], "relaxed_in": "r²SCAN", "starting_structure": "an ordered model of a disordered alloy, made by putting other elements into a structure from the Materials Project or the Crystallography Open Database and relaxing it with the learned potential PET-OMat", "slab": {"atoms": 32, "thickness_A": 21.8, "surface_cell": {"a": 3.14, "b": 5.09, "gamma": 90.0}}}, "ground_state": {"method": "r²SCAN", "program": "dft", "energy_above_hull_meV_per_atom": 3, "magnetic_order": "none"}, "run_times": {"this_property": ["The learned potential PET-OMat, first guess at the structure, which DFT may not use (8 atoms): 10 s on 4 vCPUs (Intel Xeon).", "The learned potential PET-OMat, screening and relaxations of candidate slabs, 3 runs (at most 128 atoms): from 32 s (1 face) to 5.2 min (13 faces) on 16 vCPUs, summing to 6.3 min.", "r²SCAN relaxation in a fixed cell, 6 runs (cell with vacuum): from 9 s (32 atoms, 12 k-points, 4 steps) to 17 s (48 atoms, 12 k-points, 4 steps) on 16 vCPUs (AMD EPYC), summing to 79 s.", "r²SCAN single point, 10 runs: from 6 s (8 atoms, 140 k-points) to 28 s (32 atoms, 16 k-points, cell with vacuum) on 4 vCPUs (AMD EPYC), summing to 2.7 min.", "r²SCAN single point, 3 runs (48 atoms, 16 k-points, cell with vacuum): 16 to 21 s each on 16 vCPUs (AMD EPYC), summing to 54 s.", "r²SCAN single point with band energies, 3 runs (cell with vacuum): from 17 s (32 atoms, 28 k-points, bands at 37 k-points) to 31 s (48 atoms, 16 k-points, bands at 28 k-points) on 16 vCPUs (AMD EPYC), summing to 78 s.", "r²SCAN single point with band energies, 2 runs (8 atoms, bands at 1 k-point): 5 s (72 k-points) and 5 s (108 k-points) on 4 vCPUs (AMD EPYC).", "HSE06 single point (8 atoms, 72 k-points): 6 s on 16 vCPUs (AMD EPYC).", "HSE06 single point, 3 runs (cell with vacuum): from 70 s (24 atoms, 12 k-points) to 1.9 min (32 atoms, 6 k-points) on 16 vCPUs, summing to 4.8 min.", "Together these used 4.1 vCPU-hours.", "These runs were for 3 cuts of its faces together."]}}